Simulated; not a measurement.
{"material": "β-Al₀.₇₅Ga₁.₂₅O₃/β-Al₀.₅Ga₁.₅O₃ on β-Ga₂O₃(001)", "family": "junctions of β-Ga₂O₃'s alloys", "design": {"substrate": "beta-Ga2O3", "face": "001", "first": "beta-Al0.75Ga1.25O3", "second": "beta-Al0.5Ga1.5O3"}, "junction": "β-Al₀.₇₅Ga₁.₂₅O₃/β-Al₀.₅Ga₁.₅O₃ on β-Ga₂O₃(001)", "structure": "β-gallia", "substrate": "β-Ga₂O₃", "face": "(001)", "method": {"program": "dft", "version": "0.2.0 for most permittivities and relaxations of superlattices", "settings": "PAW at 520 eV. Each layer is relaxed in r²SCAN as a strained bulk crystal. Its band edges are those of a dielectric-dependent hybrid, which is PBE0 with its share of exact exchange set once to the inverse of the layer's electronic permittivity in r²SCAN. r²SCAN adds the shifts from a finer k-mesh and from spin–orbit coupling. The potentials at the atoms of an r²SCAN superlattice line up the two layers, whose middles are held while the interfaces relax, and the barriers are the mean of its two interfaces'."}, "check_against_measurements": {"summary": "The barrier for electrons was compared with 10 measured junctions of β-(Al,Ga)₂O₃ on β-Ga₂O₃ (Bhuiyan et al., 2020, 2021 and 2023; Wakabayashi et al., 2018), each a valence offset from photoemission plus measured gaps, with up to 52% Al, which was rounded to eighths. Its mean error was 0.07 eV in a value and 0.12 eV in a change between two junctions, but nine of the ten come from one laboratory and are uncertain by 0.15 to 0.2 eV, and four are on (100), which isn't offered here since its calculated value depends by up to 0.2 eV on where the alloy's cell is cut. The barrier for holes, on which the type of alignment rests, failed its check, and the face's effect, alloys with In or more Al, other substrates and the gaps are unchecked.", "properties": {"barrier for electrons": {"bar": "met", "least_change_taken_as_resolved": "0.2 eV"}}, "failed": {"barrier for holes": "an error in a change of 0.133 eV, against a bar of 0.06 and 0.125 for predicting no change"}}, "warnings": "An alloy is one small ordered cell, the interfaces are undoped, and the atoms don't vibrate. Whether a layer could be grown, or would relax its strain, separate or take another structure, is untested.", "definitions": "The barrier for electrons is the second layer's conduction edge less the first's, and that for holes is the first's valence edge less the second's. Of the four methods, the last is the result, and the only one that the check against measurements speaks of. The substrate only sets the lattice in the plane. Strain is positive under tension, against a lattice that in an alloy is interpolated linearly between calculated ones.", "barriers_from_the_first_layer_into_the_second_eV": {"r²SCAN": {"electrons": -0.207, "holes": -0.028}, "HSE06": {"electrons": -0.197, "holes": -0.038}, "dielectric-dependent hybrid": {"electrons": -0.23, "holes": -0.094}, "that hybrid with spin–orbit coupling": {"electrons": -0.23, "holes": -0.094}}, "calculated_alignment": "between straddling and staggered, as one barrier is under 0.1 eV", "layers": [{"material": "β-Al₀.₇₅Ga₁.₂₅O₃", "is_an_ordered_model_of_an_alloy": true, "strains_along_the_cell_vectors_in_the_plane_percent": [1.39, 1.6], "principal_strains_in_the_plane_percent": [1.39, 1.6], "strain_along_the_growth_percent": -0.91, "mean_bonds_A": {"Al–O": 1.951, "Ga–O": 2.001, "Ga–O in tetrahedra": 1.852}, "electronic_permittivity_r2scan": 3.47, "share_of_exact_exchange": 0.288, "orbitals_of_the_edges_r2scan": {"valence": {"O 2p": 0.985, "Ga 3d": 0.01}, "conduction": {"O 2s": 0.305, "O 2p": 0.051, "Al 3s": 0.136, "Ga 4s": 0.499, "Ga 4p": 0.007}}, "gap_eV": {"r²SCAN": 3.466, "HSE06": 4.593, "dielectric-dependent hybrid": 5.713, "that hybrid with spin–orbit coupling": 5.714}, "structure_before_relaxing_A": {"symbols": ["O", "O", "O", "O", "O", "O", "O", "O", "O", "O", "O", "O", "Al", "Al", "Al", "Ga", "Ga", "Ga", "Ga", "Ga"], "cell": [[12.254, 0.0, 0.0], [0.0, 3.039, 0.0], [-1.366191, 0.0, 5.520521]], "positions": [[1.871629, 0.0, 0.607257], [7.998629, 1.5195, 0.607257], [5.726873, 0.0, 1.418774], [11.853873, 1.5195, 1.418774], [9.537033, 0.0, 2.412468], [3.410033, 1.5195, 2.412468], [1.350777, 0.0, 3.108053], [7.477777, 1.5195, 3.108053], [5.160936, 0.0, 4.101747], [-0.966064, 1.5195, 4.101747], [9.01618, 0.0, 4.913264], [2.88918, 1.5195, 4.913264], [7.658656, 0.0, 1.733444], [1.531656, 1.5195, 1.733444], [3.229153, 0.0, 3.787077], [9.356153, 1.5195, 3.787077], [10.871071, 0.0, 1.131707], [4.744071, 1.5195, 1.131707], [0.016738, 0.0, 4.388814], [6.143738, 1.5195, 4.388814]]}, "structure_after_relaxing_A": {"symbols": ["O", "O", "O", "O", "O", "O", "O", "O", "O", "O", "O", "O", "Al", "Al", "Al", "Ga", "Ga", "Ga", "Ga", "Ga"], "cell": [[12.254, 0.0, 0.0], [0.0, 3.039, 0.0], [-1.423292, 0.0, 5.519195]], "positions": [[1.825313, -0.0, 0.659228], [7.900598, 1.5195, 0.622212], [5.755457, 0.0, 1.426624], [11.926111, 1.5195, 1.457805], [9.458773, -0.0, 2.363012], [3.350921, 1.5195, 2.402538], [1.378149, 0.0, 3.118482], [7.427922, 1.5195, 3.07997], [5.038963, -0.0, 4.065921], [-1.004961, 1.5195, 4.092087], [8.993868, 0.0, 4.934544], [2.890735, 1.5195, 4.872104], [7.610368, -0.0, 1.720552], [1.530767, 1.5195, 1.757327], [3.196679, 0.0, 3.770167], [9.319588, 1.5195, 3.781582], [10.911313, 0.0, 1.178466], [4.745164, 1.5195, 1.137482], [-0.000288, 0.0, 4.392898], [6.051638, 1.5195, 4.358943]]}}, {"material": "β-Al₀.₅Ga₁.₅O₃", "is_an_ordered_model_of_an_alloy": true, "strains_along_the_cell_vectors_in_the_plane_percent": [0.92, 1.06], "principal_strains_in_the_plane_percent": [0.92, 1.06], "strain_along_the_growth_percent": -0.59, "mean_bonds_A": {"Al–O": 1.951, "Ga–O": 1.999, "Ga–O in tetrahedra": 1.849}, "electronic_permittivity_r2scan": 3.57, "share_of_exact_exchange": 0.28, "orbitals_of_the_edges_r2scan": {"valence": {"O 2p": 0.985, "Ga 3d": 0.01}, "conduction": {"O 2s": 0.305, "O 2p": 0.045, "Al 3s": 0.077, "Ga 4s": 0.563, "Ga 4p": 0.009}}, "gap_eV": {"r²SCAN": 3.231, "HSE06": 4.358, "dielectric-dependent hybrid": 5.39, "that hybrid with spin–orbit coupling": 5.391}, "structure_before_relaxing_A": {"symbols": ["O", "O", "O", "O", "O", "O", "O", "O", "O", "O", "O", "O", "Al", "Ga", "Al", "Ga", "Ga", "Ga", "Ga", "Ga"], "cell": [[12.254, 0.0, 0.0], [0.0, 3.039, 0.0], [-1.37286, 0.0, 5.559952]], "positions": [[1.870895, 0.0, 0.611595], [7.997895, 1.5195, 0.611595], [5.725159, 0.0, 1.428908], [11.852159, 1.5195, 1.428908], [9.534118, 0.0, 2.429699], [3.407118, 1.5195, 2.429699], [1.347022, 0.0, 3.130253], [7.474022, 1.5195, 3.130253], [5.155981, 0.0, 4.131044], [-0.971019, 1.5195, 4.131044], [9.010245, 0.0, 4.948357], [2.883245, 1.5195, 4.948357], [7.656562, 0.0, 1.745825], [1.529562, 1.5195, 1.745825], [3.224578, 0.0, 3.814127], [9.351578, 1.5195, 3.814127], [10.869704, 0.0, 1.13979], [4.742704, 1.5195, 1.13979], [0.011436, 0.0, 4.420162], [6.138436, 1.5195, 4.420162]]}, "structure_after_relaxing_A": {"symbols": ["O", "O", "O", "O", "O", "O", "O", "O", "O", "O", "O", "O", "Al", "Ga", "Al", "Ga", "Ga", "Ga", "Ga", "Ga"], "cell": [[12.254, 0.0, 0.0], [0.0, 3.039, 0.0], [-1.407166, 0.0, 5.559768]], "positions": [[1.867598, 0.0, 0.611513], [7.915842, 1.5195, 0.636175], [5.770689, 0.0, 1.440242], [11.859585, 1.5195, 1.445513], [9.446113, -0.0, 2.381361], [3.41795, 1.5195, 2.460715], [1.400721, 0.0, 3.178407], [7.428883, 1.5195, 3.099052], [5.076145, -0.0, 4.119525], [-1.012752, 1.5195, 4.114254], [8.979236, -0.0, 4.948254], [2.930992, 1.5195, 4.923593], [7.609918, -0.0, 1.73803], [1.535847, 1.5195, 1.765128], [3.236915, 0.0, 3.821738], [9.310986, 1.5195, 3.79464], [10.857076, 0.0, 1.156322], [4.765318, 1.5195, 1.150138], [-0.010243, 0.0, 4.403445], [6.081516, 1.5195, 4.40963]]}}], "superlattice": {"thicknesses_A": {"β-Al₀.₅Ga₁.₅O₃": 13.9, "β-Al₀.₇₅Ga₁.₂₅O₃": 13.8}, "atoms_held": [1, 4, 7, 10, 13, 16, 19, 21, 23, 25, 26, 28, 31, 34, 37, 39, 41, 44, 46, 48, 51, 53, 54, 56, 58, 60, 63, 66, 69, 72, 75, 78, 80, 82, 85, 88, 91, 93, 95, 98], "structure_before_relaxing_A": {"symbols": ["O", "O", "O", "O", "O", "O", "O", "O", "O", "O", "O", "O", "O", "O", "O", "O", "O", "O", "O", "O", "O", "O", "O", "O", "O", "O", "O", "O", "O", "O", "Al", "Al", "Al", "Ga", "Ga", "Ga", "Al", "Al", "Ga", "Ga", "Ga", "Ga", "Ga", "Ga", "Ga", "Ga", "Ga", "Ga", "Ga", "Ga", "O", "O", "O", "O", "O", "O", "O", "O", "O", "O", "O", "O", "O", "O", "O", "O", "O", "O", "O", "O", "O", "O", "O", "O", "O", "O", "O", "O", "O", "O", "Al", "Al", "Al", "Al", "Al", "Al", "Al", "Ga", "Ga", "Ga", "Ga", "Ga", "Ga", "Ga", "Ga", "Ga", "Ga", "Ga", "Ga", "Ga"], "cell": [[12.254, 0.0, 0.0], [0.0, 3.039, 0.0], [5.177855, 0.0, 27.697407]], "positions": [[1.867598, 0.0, 0.611513], [12.714432, 0.0, 6.171281], [11.307266, 0.0, 11.731049], [7.915842, 1.5195, 0.636175], [6.508676, 1.5195, 6.195943], [5.10151, 1.5195, 11.755711], [5.770689, 0.0, 1.440242], [4.363523, 0.0, 7.00001], [2.956357, 0.0, 12.559778], [11.859585, 1.5195, 1.445513], [10.452419, 1.5195, 7.005281], [9.045253, 1.5195, 12.565049], [9.446113, 0.0, 2.381361], [8.038947, 0.0, 7.941129], [6.631781, 0.0, 13.500897], [3.41795, 1.5195, 2.460715], [2.010784, 1.5195, 8.020483], [12.857618, 1.5195, 13.580251], [1.400721, 0.0, 3.178407], [12.247555, 0.0, 8.738175], [7.428883, 1.5195, 3.099052], [6.021717, 1.5195, 8.65882], [5.076145, 0.0, 4.119525], [3.668979, 0.0, 9.679293], [11.241248, 1.5195, 4.114254], [9.834082, 1.5195, 9.674022], [8.979236, 0.0, 4.948254], [7.57207, 0.0, 10.508022], [2.930992, 1.5195, 4.923593], [13.777826, 1.5195, 10.483361], [7.609918, 0.0, 1.73803], [6.202752, 0.0, 7.297798], [4.795586, 0.0, 12.857566], [1.535847, 1.5195, 1.765128], [12.382681, 1.5195, 7.324896], [10.975515, 1.5195, 12.884664], [3.236915, 0.0, 3.821738], [1.829749, 0.0, 9.381506], [9.310986, 1.5195, 3.79464], [7.90382, 1.5195, 9.354408], [10.857076, 0.0, 1.156322], [9.44991, 0.0, 6.71609], [8.042744, 0.0, 12.275858], [4.765318, 1.5195, 1.150138], [3.358152, 1.5195, 6.709906], [14.204986, 1.5195, 12.269674], [12.243757, 0.0, 4.403445], [10.836591, 0.0, 9.963213], [6.081516, 1.5195, 4.40963], [4.67435, 1.5195, 9.969398], [9.849752, 0.0, 17.318246], [8.42646, 0.0, 22.837441], [3.671037, 1.5195, 17.28123], [14.501745, 1.5195, 22.800425], [13.779896, 0.0, 18.085642], [12.356604, 0.0, 23.604837], [7.69655, 1.5195, 18.116823], [6.273258, 1.5195, 23.636018], [5.229212, 0.0, 19.02203], [16.05992, 0.0, 24.541225], [11.37536, 1.5195, 19.061556], [9.952068, 1.5195, 24.580751], [10.82588, 0.0, 14.258305], [9.402588, 0.0, 19.7775], [7.979296, 0.0, 25.296695], [4.621653, 1.5195, 14.219793], [15.452361, 1.5195, 19.738988], [14.029069, 1.5195, 25.258183], [14.486694, 0.0, 15.205744], [13.063402, 0.0, 20.724939], [11.64011, 0.0, 26.244134], [8.44277, 1.5195, 15.23191], [7.019478, 1.5195, 20.751105], [5.596186, 1.5195, 26.2703], [6.187599, 0.0, 16.074367], [4.764307, 0.0, 21.593562], [15.595015, 0.0, 27.112757], [12.338466, 1.5195, 16.011927], [10.915174, 1.5195, 21.531122], [9.491882, 1.5195, 27.050317], [15.634807, 0.0, 18.37957], [14.211515, 0.0, 23.898765], [9.555206, 1.5195, 18.416345], [8.131914, 1.5195, 23.93554], [12.64441, 0.0, 14.90999], [11.221118, 0.0, 20.429185], [9.797826, 0.0, 25.94838], [6.513319, 1.5195, 14.921405], [5.090027, 1.5195, 20.4406], [15.920735, 1.5195, 25.959795], [6.681752, 0.0, 17.837484], [5.25846, 0.0, 23.356679], [12.769603, 1.5195, 17.7965], [11.346311, 1.5195, 23.315695], [9.447443, 0.0, 15.532721], [8.024151, 0.0, 21.051916], [6.600859, 0.0, 26.571111], [3.245369, 1.5195, 15.498766], [14.076077, 1.5195, 21.017961], [12.652785, 1.5195, 26.537156]]}, "structure_after_relaxing_A": {"symbols": ["O", "O", "O", "O", "O", "O", "O", "O", "O", "O", "O", "O", "O", "O", "O", "O", "O", "O", "O", "O", "O", "O", "O", "O", "O", "O", "O", "O", "O", "O", "Al", "Al", "Al", "Ga", "Ga", "Ga", "Al", "Al", "Ga", "Ga", "Ga", "Ga", "Ga", "Ga", "Ga", "Ga", "Ga", "Ga", "Ga", "Ga", "O", "O", "O", "O", "O", "O", "O", "O", "O", "O", "O", "O", "O", "O", "O", "O", "O", "O", "O", "O", "O", "O", "O", "O", "O", "O", "O", "O", "O", "O", "Al", "Al", "Al", "Al", "Al", "Al", "Al", "Ga", "Ga", "Ga", "Ga", "Ga", "Ga", "Ga", "Ga", "Ga", "Ga", "Ga", "Ga", "Ga"], "cell": [[12.254, 0.0, 0.0], [0.0, 3.039, 0.0], [5.177855, 0.0, 27.697407]], "positions": [[1.879348, 0.0, 0.616477], [12.714432, 0.0, 6.171281], [11.303238, -0.0, 11.727554], [7.90789, 1.5195, 0.636525], [6.508676, 1.5195, 6.195943], [5.105057, 1.5195, 11.753693], [5.766458, -0.0, 1.437057], [4.363523, 0.0, 7.00001], [2.959581, -0.0, 12.554313], [11.865656, 1.5195, 1.455035], [10.452419, 1.5195, 7.005281], [9.040111, 1.5195, 12.553018], [9.445072, 0.0, 2.382878], [8.038947, 0.0, 7.941129], [6.631656, -0.0, 13.500425], [3.419378, 1.5195, 2.463591], [2.010784, 1.5195, 8.020483], [12.851652, 1.5195, 13.564491], [1.40209, 0.0, 3.180069], [12.247555, 0.0, 8.738175], [7.427429, 1.5195, 3.09836], [6.021717, 1.5195, 8.65882], [5.076793, 0.0, 4.1193], [3.668979, 0.0, 9.679293], [11.240594, 1.5195, 4.114718], [9.834082, 1.5195, 9.674022], [8.979236, 0.0, 4.948254], [7.568487, -0.0, 10.504696], [2.930992, 1.5195, 4.923593], [13.778134, 1.5195, 10.479894], [7.606535, -0.0, 1.739525], [6.202752, 0.0, 7.297798], [4.800492, 0.0, 12.855651], [1.538906, 1.5195, 1.768791], [12.382681, 1.5195, 7.324896], [10.963658, 1.5195, 12.878306], [3.238057, 0.0, 3.824128], [1.829749, 0.0, 9.381506], [9.310358, 1.5195, 3.796269], [7.90382, 1.5195, 9.354408], [10.863144, 0.0, 1.167263], [9.44991, 0.0, 6.71609], [8.038475, -0.0, 12.273424], [4.760687, 1.5195, 1.148711], [3.358152, 1.5195, 6.709906], [14.206397, 1.5195, 12.26451], [12.243757, 0.0, 4.403445], [10.835508, -0.0, 9.961689], [6.081516, 1.5195, 4.40963], [4.675043, 1.5195, 9.969146], [9.844446, -0.0, 17.319304], [8.42646, 0.0, 22.837441], [3.676786, 1.5195, 17.286342], [14.501745, 1.5195, 22.800425], [13.779896, 0.0, 18.085642], [12.35491, -0.0, 23.603728], [7.69655, 1.5195, 18.116823], [6.273875, 1.5195, 23.642733], [5.229212, 0.0, 19.02203], [16.057586, -0.0, 24.538478], [11.37536, 1.5195, 19.061556], [9.956083, 1.5195, 24.584762], [10.830814, 0.0, 14.289314], [9.402588, 0.0, 19.7775], [7.98467, 0.0, 25.294002], [4.618685, 1.5195, 14.215687], [15.452361, 1.5195, 19.738988], [14.023606, 1.5195, 25.254171], [14.50255, 0.0, 15.216202], [13.063402, 0.0, 20.724939], [11.649704, 0.0, 26.250955], [8.435833, 1.5195, 15.22206], [7.019478, 1.5195, 20.751105], [5.583365, 1.5195, 26.272492], [6.186234, -0.0, 16.072664], [4.764307, 0.0, 21.593562], [15.570127, -0.0, 27.099242], [12.350208, 1.5195, 16.015858], [10.915174, 1.5195, 21.531122], [9.508008, 1.5195, 27.058533], [15.634807, 0.0, 18.37957], [14.20637, -0.0, 23.895674], [9.555206, 1.5195, 18.416345], [8.138375, 1.5195, 23.934156], [12.665856, 0.0, 14.917313], [11.221118, 0.0, 20.429185], [9.806333, 0.0, 25.956585], [6.505447, 1.5195, 14.916558], [5.090027, 1.5195, 20.4406], [15.909892, 1.5195, 25.950354], [6.680598, -0.0, 17.835959], [5.25846, 0.0, 23.356679], [12.771238, 1.5195, 17.798354], [11.346311, 1.5195, 23.315695], [9.433356, -0.0, 15.536816], [8.024151, 0.0, 21.051916], [6.593227, -0.0, 26.544509], [3.254409, 1.5195, 15.503214], [14.076077, 1.5195, 21.017961], [12.659867, 1.5195, 26.549137]]}}, "run_times": ["r²SCAN relaxation of a strained layer in the DFT code, 2 runs (20 atoms): 18 to 44 s each on 16 vCPUs (AMD EPYC).", "r²SCAN bands and permittivity of a strained layer in the DFT code, 2 runs (20 atoms): 68 to 69 s each on 16 vCPUs (AMD EPYC).", "r²SCAN, HSE06, dielectric-dependent hybrid and spin–orbit levels of a strained layer in the DFT code, 2 runs (20 atoms): 55 to 65 s each on 16 vCPUs (AMD EPYC).", "r²SCAN relaxation of the superlattice (100 atoms): 57 s on 16 vCPUs (AMD EPYC)."]}